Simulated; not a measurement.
{"series": "Exchange of OMe in M(OMe)4 with NH3, in the gas", "what_changes": "the central atom, M", "about": "These values are gathered from the members' own records, and the series may have further members that aren't given here. A pair of members is compared in the methods that have both. The methods disagree on it if two put it in opposite orders, each by more than any stated margin, and it's otherwise too close to tell if one is within that margin. Signs are counted likewise. A percentage is null where the mean size is within the margin. Agreement between methods doesn't show that they're right.", "quantities": [{"quantity": "the reaction's enthalpy at 298 K, in kJ/mol", "methods_and_checks": ["Single points, in Gaussian bases, on PBE0-D3(BJ) structures, with shared vibrational and spin–orbit terms. CCSD(T) is in a triple-zeta basis, with MP2's correction to quadruple zeta. A member may never have been made. The check that follows covers only the members that are marked as within it. On 30 measured exchange enthalpies (nearly all the mean, per ligand, of replacing all of a centre's halides, methyls or hydrides with HF or water), ωB97M-V is off by a mean of 5 kJ/mol (11%), and passes the marks that were set beforehand."], "members": [{"member": "Ti(OMe)4", "ωB97M-V": 64.4, "PBE0-D3(BJ)": 65.1, "r²SCAN-D4": 70.5, "ωB97M(2)": 68.1, "CCSD(T)": 65.8}, {"member": "Zr(OMe)4", "ωB97M-V": 76.8, "PBE0-D3(BJ)": 75.8, "r²SCAN-D4": 78.6, "ωB97M(2)": 78.9, "CCSD(T)": 78.1}, {"member": "Hf(OMe)4", "ωB97M-V": 71.2, "PBE0-D3(BJ)": 70.3, "r²SCAN-D4": 73.6, "ωB97M(2)": 73.3, "CCSD(T)": 77.4}, {"member": "V(OMe)4", "ωB97M-V": 45.8, "PBE0-D3(BJ)": 46.8, "r²SCAN-D4": 54.1, "ωB97M(2)": 48.6, "CCSD(T)": 46.0}, {"member": "Si(OMe)4", "ωB97M-V": 49.0, "PBE0-D3(BJ)": 45.3, "r²SCAN-D4": 50.4, "ωB97M(2)": 49.6, "CCSD(T)": 51.5}, {"member": "Ge(OMe)4", "ωB97M-V": 21.0, "PBE0-D3(BJ)": 18.2, "r²SCAN-D4": 24.3, "ωB97M(2)": 23.3, "CCSD(T)": 22.8}, {"member": "Sn(OMe)4", "ωB97M-V": 13.7, "PBE0-D3(BJ)": 12.1, "r²SCAN-D4": 18.5, "ωB97M(2)": 16.3, "CCSD(T)": 15.0}], "agreement": {"margin": 4.0, "all methods": {"on_each_member's_sign": {"agree": 7, "disagree": 0}, "on_each_pair's_order": {"agree": 18, "disagree": 0, "too_close_to_tell": 3}}, "PBE0-D3(BJ) against ωB97M-V": {"on_each_member's_sign": {"agree": 7, "disagree": 0}, "on_each_pair's_order": {"agree": 20, "disagree": 0, "too_close_to_tell": 1}, "mean_difference": -1.19, "mean_absolute_difference_as_percent_of_the_mean_size": 3.4, "mean_absolute_difference_in_changes_between_members_as_percent_of_their_mean_size": 7.1}, "r²SCAN-D4 against ωB97M-V": {"on_each_member's_sign": {"agree": 7, "disagree": 0}, "on_each_pair's_order": {"agree": 19, "disagree": 0, "too_close_to_tell": 2}, "mean_difference": 4.01, "mean_absolute_difference_as_percent_of_the_mean_size": 8.2, "mean_absolute_difference_in_changes_between_members_as_percent_of_their_mean_size": 10.3}, "ωB97M(2) against ωB97M-V": {"on_each_member's_sign": {"agree": 7, "disagree": 0}, "on_each_pair's_order": {"agree": 20, "disagree": 0, "too_close_to_tell": 1}, "mean_difference": 2.31, "mean_absolute_difference_as_percent_of_the_mean_size": 4.7, "mean_absolute_difference_in_changes_between_members_as_percent_of_their_mean_size": 3.6}, "CCSD(T) against ωB97M-V": {"on_each_member's_sign": {"agree": 7, "disagree": 0}, "on_each_pair's_order": {"agree": 19, "disagree": 0, "too_close_to_tell": 2}, "mean_difference": 2.1, "mean_absolute_difference_as_percent_of_the_mean_size": 4.3, "mean_absolute_difference_in_changes_between_members_as_percent_of_their_mean_size": 6.8}}}, {"quantity": "the saddle point's enthalpy over the separate reactants at 298 K, in kJ/mol", "methods_and_checks": ["Single points, in Gaussian bases, on PBE0-D3(BJ) structures, with shared vibrational and spin–orbit terms. CCSD(T) is in a triple-zeta basis, with MP2's correction to quadruple zeta. A member may never have been made. The check that follows covers only the members that are marked as within it. A check on 9 measured activation energies (of β-hydride elimination from alkyls of B, Al and Ga, and of the decay of SiH4, Si2H6 and GeH4) missed its marks, as only 5 gave a saddle in PBE0. With ωB97M-V added for such saddles, 9 of the same cases give one, and ωB97M-V is off by a mean of 10 kJ/mol (6.3%), and most on Si2H6, whose saddle lies under its products. Its changes between like molecules are 83% off, and too few are clear for a verdict. Any complex of the two reactants isn't calculated here. Where a Lewis acid meets a base such as NH3 or H2O, the barrier from their complex can be higher by 100 kJ/mol or more."], "members": [{"member": "Ti(OMe)4", "note": "In enthalpy the saddle lies below the separate products, so parting those takes more than this barrier.", "ωB97M-V": 51.1, "PBE0-D3(BJ)": 45.8, "r²SCAN-D4": 41.7, "ωB97M(2)": 51.0, "CCSD(T)": 46.5}, {"member": "Zr(OMe)4", "note": "In enthalpy the saddle lies below the separate products, so parting those takes more than this barrier.", "ωB97M-V": 40.4, "PBE0-D3(BJ)": 34.5, "r²SCAN-D4": 30.3, "ωB97M(2)": 42.2, "CCSD(T)": 39.7}, {"member": "Hf(OMe)4", "note": "In enthalpy the saddle lies below the separate products, so parting those takes more than this barrier.", "ωB97M-V": 35.2, "PBE0-D3(BJ)": 30.4, "r²SCAN-D4": 27.7, "ωB97M(2)": 36.2, "CCSD(T)": 39.3}, {"member": "V(OMe)4", "ωB97M-V": 53.2, "PBE0-D3(BJ)": 48.5, "r²SCAN-D4": 45.1, "ωB97M(2)": 51.3, "CCSD(T)": 48.5}, {"member": "Si(OMe)4", "ωB97M-V": 116.0, "PBE0-D3(BJ)": 105.9, "r²SCAN-D4": 105.5, "ωB97M(2)": 120.0, "CCSD(T)": 122.8}, {"member": "Ge(OMe)4", "ωB97M-V": 67.9, "PBE0-D3(BJ)": 58.5, "r²SCAN-D4": 53.7, "ωB97M(2)": 72.0, "CCSD(T)": 74.2}, {"member": "Sn(OMe)4", "note": "The saddle lies below the separate reactants, which first bind to each other. In enthalpy the saddle lies below the separate products, so parting those takes more than this barrier.", "ωB97M-V": -0.1, "PBE0-D3(BJ)": -7.7, "r²SCAN-D4": -13.4, "ωB97M(2)": 3.2, "CCSD(T)": 3.1}], "agreement": {"margin": 4.0, "all methods": {"on_each_member's_sign": {"agree": 6, "disagree": 0, "too_close_to_tell": 1}, "on_each_pair's_order": {"agree": 19, "disagree": 0, "too_close_to_tell": 2}}, "PBE0-D3(BJ) against ωB97M-V": {"on_each_member's_sign": {"agree": 6, "disagree": 0, "too_close_to_tell": 1}, "on_each_pair's_order": {"agree": 20, "disagree": 0, "too_close_to_tell": 1}, "mean_difference": -6.83, "mean_absolute_difference_as_percent_of_the_mean_size": 13.1, "mean_absolute_difference_in_changes_between_members_as_percent_of_their_mean_size": 6.5}, "r²SCAN-D4 against ωB97M-V": {"on_each_member's_sign": {"agree": 6, "disagree": 0, "too_close_to_tell": 1}, "on_each_pair's_order": {"agree": 19, "disagree": 0, "too_close_to_tell": 2}, "mean_difference": -10.4, "mean_absolute_difference_as_percent_of_the_mean_size": 20.1, "mean_absolute_difference_in_changes_between_members_as_percent_of_their_mean_size": 7.4}, "ωB97M(2) against ωB97M-V": {"on_each_member's_sign": {"agree": 6, "disagree": 0, "too_close_to_tell": 1}, "on_each_pair's_order": {"agree": 20, "disagree": 0, "too_close_to_tell": 1}, "mean_difference": 1.74, "mean_absolute_difference_as_percent_of_the_mean_size": 4.5, "mean_absolute_difference_in_changes_between_members_as_percent_of_their_mean_size": 6.7}, "CCSD(T) against ωB97M-V": {"on_each_member's_sign": {"agree": 6, "disagree": 0, "too_close_to_tell": 1}, "on_each_pair's_order": {"agree": 19, "disagree": 0, "too_close_to_tell": 2}, "mean_difference": 1.49, "mean_absolute_difference_as_percent_of_the_mean_size": 8.4, "mean_absolute_difference_in_changes_between_members_as_percent_of_their_mean_size": 14.3}}}]}